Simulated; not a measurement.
{"formula": "GaTe", "space_group": "C2/m", "property": "the optical frequencies, with the atoms that move in each", "method": {"name": "lattice dynamics at Γ, starting from the crystal as relaxed in revTPSS", "program": "VASP 6.6.1", "run_in": "revTPSS", "as_run": ["VASP calculated the vibrations at Γ from displacements in revTPSS, for the relaxed crystal."], "in_general": "The harmonic frequencies at the zone centre of the primitive cell are calculated in the ground state's own method and magnetic order, for a metal or an insulator. They leave out the longitudinal shift, anharmonicity and the rest of the zone, so they can't show that a crystal is stable. Against 15 or more crystals' measurements, r²SCAN's and HSE06's highest frequency was typically 2 or 3% off, more if soft. Our DFT code gives the force constants, or VASP the forces on displaced atoms, from which our own scripts take them. The scripts impose the crystal's symmetry and the acoustic sum rule, and find the modes."}, "notes": ["VASP calculated the vibrations at Γ from displacements in revTPSS, for the relaxed crystal."], "values": {"lowest_optical_vibration_at_Γ_in_cm⁻¹": 37, "highest_vibration_at_Γ_without_the_longitudinal_shift_in_cm⁻¹": 280}, "structure": {"cell": {"a": 18.232, "b": 4.089, "c": 10.808, "beta": 108.01}, "sites": [["Ga", "4i", 0.0627, 0, 0.0842], ["Ga", "4i", 0.2612, 0, 0.6944], ["Ga", "4i", 0.3583, 0, 0.583], ["Te", "4i", 0.0455, 0, 0.3226], ["Te", "4i", 0.3366, 0, 0.3287], ["Te", "4i", 0.3478, 0, 0.9432]], "relaxed_in": "revTPSS", "starting_structure": "a measured one from the Crystallography Open Database"}, "notes_on_the_results": {"notes": ["Optical vibrations at Γ in cm⁻¹, each with the element that has the largest share of its kinetic energy: 37 (65% Te), 39 (64% Te), 41 (62% Te), 48 (71% Te), 48 (64% Te), 52 (62% Te), 60 (64% Te), 60 (65% Te), 62 (61% Te), 67 (61% Te), 82 (78% Te), 87 (58% Te), 104 (93% Te), 106 (92% Te), 110 (97% Te), 138 (53% Te), 148 (56% Te), 156 (57% Ga), 157 (64% Ga), 160 (62% Ga), 162 (63% Ga), 165 (63% Ga), 169 (65% Ga), 170 (64% Ga), 173 (70% Ga), 191 (72% Ga), 203 (69% Ga), 205 (76% Ga), 207 (72% Ga), 210 (79% Ga), 261 (96% Ga), 271 (95% Ga), 280 (93% Ga). In a polar crystal these are the transverse frequencies.", "Each element's frequency in cm⁻¹, if one of its atoms moved in every primitive cell, all in step, with the other atoms held, as a root mean square over sites and directions: Ga 172 and Te 112. The root mean square of all the frequencies at Γ, with the three acoustic ones as zero, is 145 cm⁻¹."]}, "run_times": {"this_calculation": ["VASP, revTPSS forces in one displaced cell for Γ phonons, 48 runs (12 atoms): from 1.9 min (60 k-points) to 18 min (288 k-points) on 16 vCPUs, summing to 4.7 h."]}}